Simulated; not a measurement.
{"formula": "ScZrCoIr", "space_group": "F-43m", "property": "optical response and colour of a metal", "method": {"name": "r²SCAN", "program": "dft", "known_error": "In our tests on 21 metals, its reflectance near 633 nm missed the measured one by 4 percentage points in the median, but by 19 to 28 in copper, TiN and AuAl₂, and in an earlier test by 38 in VN."}, "notes": ["The spectrum is that of independent particles, without local fields or spin–orbit coupling. The free electrons' damping isn't calculated, but taken as 0.1 eV. The transitions between bands are smeared by 0.1 eV, and their lifetimes, which would smooth peaks and dips, are left out.", "A reflectance is a flat surface's at normal incidence, and the colour is that of its mirror reflection in daylight. They and ε are means over polarisations. The film is free-standing and has that mean ε, and the sunlight is AM1.5G. The sphere is far smaller than the wavelength, and a value for a range is a mean over photon energy.", "These are the figures of the magnetic order that is given, and can change much with that order. The plasma energy and colour can be far off if the moments are false.", "The lowest plasmon is taken as the first energy at which ε₁ rises through zero with an ε₂ under 2, or under 5 if that zero is sharp. The strongest peak of energy loss can lie far higher. Over 8 eV ε₁ often grazes zero, so the plasmon can be many eV wide, and another zero could have counted. Its energy hasn't been tested against measurement.", "The remaining notes are on the crystal's structure and ground state.", "r²SCAN can give a metal moments that are too large, or that the real one lacks, and can choose the wrong order."], "values": {"unscreened_plasma_energy_of_free_electrons_eV": 3.63, "lowest_plasmon_eV": 13.52, "interband_onset_eV": null, "reflectance_percent": {"450 nm": 47, "550 nm": 49, "633 nm": 46, "650 nm": 45}, "permittivity_at_633_nm": {"ε1": 11, "ε2": 17}, "interband_ε2": {"0.5 eV": 38, "0.75 eV": 29, "1 eV": 23, "1.25 eV": 16, "1.5 eV": 15, "2 eV": 17, "3 eV": 16, "5 eV": 15}, "colour_CIELAB": {"L*": 75, "a*": -2, "b*": 1, "C*": 2}, "sunlight_absorbed_by_an_opaque_piece_percent": 50, "daylight_through_a_10_nm_film_percent": 23, "absorption_of_a_small_sphere_in_water_um2_per_um3": {"400 to 700 nm": 11, "700 to 1350 nm": 6.4}, "mean_interband_ε2_from_800_to_2500_nm": 23}, "structure": {"cell": {"a": 6.455}, "sites": [["Sc", "4a", 0, 0, 0], ["Zr", "4b", 0.5, 0.5, 0.5], ["Co", "4c", 0.25, 0.25, 0.25], ["Ir", "4d", 0.75, 0.75, 0.75]], "relaxed_in": "r²SCAN", "starting_structure": "a calculated one from the Alexandria database"}, "ground_state": {"method": "r²SCAN", "program": "dft", "energy_above_hull_meV_per_atom": 0, "magnetic_order": "ferromagnetic"}, "notes_on_the_results": {"notes": ["The mean ε₁ first rises through zero at 1.14 eV, but with an ε₂ of 18 that is too damped to count as a plasmon. The lowest zero that is sharp, or has little loss, is the plasmon at 13.52 eV.", "Up to 8 eV, the mean ε₂ of the transitions between bands has a local peak of 20 at 2.2 eV. It is already over 1 at 0.3 eV, the lowest energy that is looked at, so no onset is given. A clear window, in which it stays under 1 just above the plasmon, is looked for only where the plasmon lies under 5 eV.", "The absorption of a small sphere of it in water has no strong, clear peak between 0.5 and 5 eV, but rises to 36 μm² per μm³ by 5 eV. The sphere's plasmon needs ε₁ near −3.5 and a small ε₂."]}, "run_times": {"this_property": ["r²SCAN single point with independent-particle optics (4 atoms, 15×15×15 k-mesh, 71 bands, k·p interpolation between the k-points, spin-polarised): 1.7 min on 4 vCPUs (AMD EPYC)."]}}